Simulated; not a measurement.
{"formula": "PbTe", "space_group": "Fm-3m", "property": "large polarons", "method": {"name": "r²SCAN+rVV10, by Fröhlich's model and Feynman's solution of it, from the band masses, the Born charges and the vibrations at Γ, with the response to a field in r²SCAN", "program": "dft", "known_error": "In our tests on six simple semiconductors and halides, the electrons' coupling lay within 20% of the value that follows from measurements in five (listed by Devreese, arXiv:cond-mat/0004497) and was half of it in CuCl (whose measured phonon we took from memory), and holes, edges of d or f bands and compounds of Pb, Bi or Po weren't tested."}, "notes": ["Spin–orbit coupling is left out. Where the edge is made of the p, d or f levels of Pb or Te, it can change a mass severalfold, and the other values change with the mass.", "Masses are in electron masses, at the polar phonons' energy from each band edge, and α is the Fröhlich coupling. The model leaves out short-range forces, which can trap a carrier whatever its α.", "The remaining notes are on the crystal's structure and ground state.", "The ground state's two gaps alone don't show whether spin–orbit coupling has inverted the bands.", "Without spin–orbit coupling, the gap in r²SCAN+rVV10 of a compound of Pb, Bi or Po can be far wider than the real one, as it is in PbTe and Bi₂Te₃.", "With spin–orbit coupling a gap in r²SCAN+rVV10 is usually too narrow, unless the bands are inverted, so it needn't be nearer the real one than the gap without."], "caution": "Some of these results are doubtful; see the notes after them.", "values": {"electron_frohlich_coupling": 0.472, "electron_polaron_binding_meV": 7.0, "electron_polaron_mass_m_e": 0.16, "hole_frohlich_coupling": 0.432, "hole_polaron_binding_meV": 6.4, "hole_polaron_mass_m_e": 0.13, "mean_longitudinal_polar_phonon_meV": 15}, "structure": {"cell": {"a": 6.492}, "sites": [["Pb", "4a", 0, 0, 0], ["Te", "4b", 0.5, 0.5, 0.5]], "relaxed_in": "r²SCAN+rVV10", "starting_structure": "a measured one from the Crystallography Open Database"}, "ground_state": {"method": "r²SCAN+rVV10", "program": "dft", "energy_above_hull_meV_per_atom": 0, "magnetic_order": "none"}, "notes_on_the_results": {"notes": ["ε∞ is 23.45 and ε₀ is 275, and 1/ε∞ − 1/ε₀, as a mean over directions, is 0.0390. The longitudinal polar modes that screen most lie at about 15 meV.", "Electrons, at L: the conductivity mass is 0.15, and α uses ⟨√m⟩² = 0.16. Summed over the polar modes, α is 0.47, and with a mean phonon of 15 meV the length √(ħ/2mω) is 40.3 Å. The polaron is bound by 7.0 meV, and its mass is 0.16.", "Holes, at L: the conductivity mass is 0.11, and α uses ⟨√m⟩² = 0.13. Summed over the polar modes, α is 0.43, and with a mean phonon of 15 meV the length √(ħ/2mω) is 44.1 Å. The polaron is bound by 6.4 meV, and its mass is 0.13. With the band's anisotropy, the coupling is taken to add to the polaron's mass as α = 0.51 would in a round band. By direction and band, the masses run from about 0.081 to 0.52 or more, so one mass stands for them only roughly.", "With so narrow a calculated gap, ε∞ and a light band's mass can be far off, and the polarons' values with them.", "Spin–orbit coupling more than halves the gap in r²SCAN+rVV10, so these values, which leave it out, may be far off."]}, "run_times": {"this_property": ["r²SCAN+rVV10 finite-difference Γ-point phonons with their ground state (2 atoms, 7×7×7 k-mesh): 39 s on 4 vCPUs (Intel Xeon).", "r²SCAN+rVV10 finite-difference Γ-point phonons with their ground state (2 atoms, 11×11×11 k-mesh): 8 s on 16 vCPUs (Intel Xeon).", "r²SCAN DFPT permittivity and Born charges with their ground state (2 atoms, 7×7×7 k-mesh, 12×12×12 k-mesh for the field's response in a reduced basis): 47 s on 4 vCPUs (Intel Xeon).", "r²SCAN+rVV10 single point with band energies (2 atoms, 5×5×5 k-mesh, bands at 35 k-points): 4 s on 4 vCPUs (AMD EPYC).", "Together these used 8.1 vCPU-minutes."]}}